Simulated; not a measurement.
{"formula": "SbSBr", "space_group": "Pnma", "property": "infrared spectrum", "method": {"name": "r²SCAN+rVV10, from the harmonic vibrations at Γ and the Born charges, with the response to a field in r²SCAN", "program": "dft", "known_error": "In our tests of r²SCAN on 200 measured infrared and Raman lines of 41 crystals, half of the frequencies were within 1.6% and nine in ten within 7%, soft ones worst, but no intensity was compared with a measurement."}, "notes": ["By symmetry, the optical modes are 6Ag + 3B1g + 6B2g + 3B3g, seen in Raman spectra alone; 5B1u + 2B2u + 5B3u, seen in infrared spectra alone; and 3Au, seen in neither.", "Only a few kinds of bond are examined in naming a mode's motion, so it may also stretch others.", "The lines are at their harmonic, transverse frequencies. Stability away from Γ wasn't calculated. Intensities are areas, averaged over directions and for a mole of the formula as it's written. A relative one has the largest as 100, and is null where symmetry forbids the line. Brackets give the direction of the field that is absorbed. Only the main shares of the kinetic energy are given.", "The values leave out spin–orbit coupling.", "The remaining notes are on the crystal's structure and ground state.", "The gap in r²SCAN+rVV10 is typically 20 to 30% too narrow, by our tests."], "values": {"infrared_active_lines": 12, "strongest_line_cm-1": 34, "its_intensity_km_per_mol": 486, "total_intensity_km_per_mol": 1108, "highest_polar_longitudinal_frequency_cm-1": 333, "lines": [{"frequency_cm-1": 24, "symmetry": "Au", "relative_intensity": null, "raman_active": false, "kinetic_energy": "Sb 93%"}, {"frequency_cm-1": 34, "symmetry": "B2u (∥ b)", "relative_intensity": 100, "raman_active": false, "kinetic_energy": "Br 54%, Sb 44%"}, {"frequency_cm-1": 42, "symmetry": "B1g", "relative_intensity": null, "raman_active": true, "kinetic_energy": "Sb 99%"}, {"frequency_cm-1": 45, "symmetry": "B3u (∥ a)", "relative_intensity": 0, "raman_active": false, "kinetic_energy": "Sb 45%, Br 44%"}, {"frequency_cm-1": 47, "symmetry": "Ag", "relative_intensity": null, "raman_active": true, "kinetic_energy": "Br 53%, Sb 41%"}, {"frequency_cm-1": 50, "symmetry": "B3g", "relative_intensity": null, "raman_active": true, "kinetic_energy": "Sb 99%"}, {"frequency_cm-1": 59, "symmetry": "B2g", "relative_intensity": null, "raman_active": true, "kinetic_energy": "Br 61%, Sb 33%"}, {"frequency_cm-1": 60, "symmetry": "B1u (∥ c)", "relative_intensity": 5, "raman_active": false, "kinetic_energy": "Sb 73%"}, {"frequency_cm-1": 61, "symmetry": "Au", "relative_intensity": null, "raman_active": false, "kinetic_energy": "Br 91%"}, {"frequency_cm-1": 78, "symmetry": "B1u (∥ c)", "relative_intensity": 0, "raman_active": false, "kinetic_energy": "Br 93%"}, {"frequency_cm-1": 79, "symmetry": "B2g", "relative_intensity": null, "raman_active": true, "kinetic_energy": "Br 73%, Sb 26%"}, {"frequency_cm-1": 84, "symmetry": "Ag", "relative_intensity": null, "raman_active": true, "kinetic_energy": "Br 69%, Sb 30%"}, {"frequency_cm-1": 89, "symmetry": "B1g", "relative_intensity": null, "raman_active": true, "kinetic_energy": "Br 98%"}, {"frequency_cm-1": 93, "symmetry": "B3u (∥ a)", "relative_intensity": 3, "raman_active": false, "kinetic_energy": "Br 61%, Sb 33%"}, {"frequency_cm-1": 94, "symmetry": "B3g", "relative_intensity": null, "raman_active": true, "kinetic_energy": "Br 99%"}, {"frequency_cm-1": 121, "symmetry": "Ag", "relative_intensity": null, "raman_active": true, "kinetic_energy": "Sb 52%, Br 42%"}, {"frequency_cm-1": 131, "symmetry": "B1u (∥ c)", "relative_intensity": 20, "raman_active": false, "kinetic_energy": "Br 57%, Sb 34%"}, {"frequency_cm-1": 135, "symmetry": "B2g", "relative_intensity": null, "raman_active": true, "kinetic_energy": "Sb 68%, Br 25%"}, {"frequency_cm-1": 135, "symmetry": "B3u (∥ a)", "relative_intensity": 3, "raman_active": false, "kinetic_energy": "Br 61%, Sb 32%"}, {"frequency_cm-1": 147, "symmetry": "Ag", "relative_intensity": null, "raman_active": true, "kinetic_energy": "Sb 57%, Br 35%"}, {"frequency_cm-1": 170, "symmetry": "B2g", "relative_intensity": null, "raman_active": true, "kinetic_energy": "Sb 50%, Br 41%"}, {"frequency_cm-1": 196, "symmetry": "Au", "relative_intensity": null, "raman_active": false, "kinetic_energy": "S 88%", "motion": "stretches Sb–S"}, {"frequency_cm-1": 197, "symmetry": "B2u (∥ b)", "relative_intensity": 51, "raman_active": false, "kinetic_energy": "S 84%", "motion": "stretches Sb–S"}, {"frequency_cm-1": 230, "symmetry": "B1g", "relative_intensity": null, "raman_active": true, "kinetic_energy": "S 99%", "motion": "stretches Sb–S"}, {"frequency_cm-1": 232, "symmetry": "B3g", "relative_intensity": null, "raman_active": true, "kinetic_energy": "S 99%", "motion": "stretches Sb–S"}, {"frequency_cm-1": 256, "symmetry": "Ag", "relative_intensity": null, "raman_active": true, "kinetic_energy": "S 88%", "motion": "stretches Sb–S"}, {"frequency_cm-1": 262, "symmetry": "B1u (∥ c)", "relative_intensity": 19, "raman_active": false, "kinetic_energy": "S 83%, Sb 17%", "motion": "stretches Sb–S"}, {"frequency_cm-1": 264, "symmetry": "B2g", "relative_intensity": null, "raman_active": true, "kinetic_energy": "S 84%", "motion": "stretches Sb–S"}, {"frequency_cm-1": 271, "symmetry": "B3u (∥ a)", "relative_intensity": 3, "raman_active": false, "kinetic_energy": "S 81%, Sb 19%", "motion": "stretches Sb–S"}, {"frequency_cm-1": 321, "symmetry": "B1u (∥ c)", "relative_intensity": 13, "raman_active": false, "kinetic_energy": "S 79%, Sb 19%", "motion": "stretches Sb–S"}, {"frequency_cm-1": 322, "symmetry": "Ag", "relative_intensity": null, "raman_active": true, "kinetic_energy": "S 92%", "motion": "stretches Sb–S"}, {"frequency_cm-1": 325, "symmetry": "B3u (∥ a)", "relative_intensity": 9, "raman_active": false, "kinetic_energy": "S 81%, Sb 19%", "motion": "stretches Sb–S"}, {"frequency_cm-1": 326, "symmetry": "B2g", "relative_intensity": null, "raman_active": true, "kinetic_energy": "S 91%", "motion": "stretches Sb–S"}]}, "structure": {"cell": {"a": 8.332, "b": 3.948, "c": 9.774}, "sites": [["Sb", "4c", 0.1199, 0.25, 0.1331], ["S", "4c", 0.339, 0.25, 0.4531], ["Br", "4c", 0.013, 0.25, 0.6762]], "relaxed_in": "r²SCAN+rVV10", "starting_structure": "a calculated one from the Materials Project"}, "ground_state": {"method": "r²SCAN+rVV10", "program": "dft", "energy_above_hull_meV_per_atom": 0, "magnetic_order": "none"}, "notes_on_the_results": {"notes": ["The Born charges, as means over directions and each element's atoms, are 4.05 for Sb, −1.96 for S and −2.09 for Br. A line's dipole needn't follow from the mean Born charges, since their principal values run from 2.07 to 6.25 for Sb, from −3.18 to −0.76 for S and from −3.06 to −0.77 for Br.", "The remaining notes are on the crystal's structure and ground state.", "The crystal's relaxation began in space group Pna2_1 with 12 atoms in the primitive cell, and ended within 0.03 Å of the higher symmetry of space group Pnma."]}, "run_times": {"this_property": ["r²SCAN+rVV10 finite-difference Γ-point phonons with their ground state (12 atoms, 60 k-points): 67 s on 16 vCPUs (Intel Xeon).", "r²SCAN DFPT permittivity and Born charges with their ground state (12 atoms, 60 k-points, further k-points of its own for the field's response): 19 s on 16 vCPUs (Intel Xeon).", "Together these used 23 vCPU-minutes."]}}